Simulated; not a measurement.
{"formula": "YFe2C2", "space_group": "I4/mmm", "property": "relaxed structure and formation energy", "method": {"name": "r²SCAN", "program": "dft", "known_error": "On alloys and other crystals with few anions or none in our tests, it missed measured formation enthalpies by 0.05 eV per atom and volumes by 1.5% on average. Its competing phases and elements may have used any of our builds. Put on one zero, their energies agreed within 0.13 meV per atom in nine of ten, but about one magnetic run in fifty ended in another state."}, "notes": ["A learned potential took the relaxation's first steps, and DFT finished it. No distortion of lower symmetry was looked for, except any that an order of spins or orbitals brings, so the crystal may be unstable against one.", "The hull is built from a list of measured and predicted phases of these elements, in the same method. Most of those were relaxed by a learned potential and then loosely by DFT, which in a few left the potential's cell as it was.", "In our tests the cohesive energies of 22 transition metals missed by 0.4 eV per atom on average, and a compound carries its elements' errors in proportion.", "The states at the Fermi level are averaged over about 0.1 eV.", "The formation energy is relative to hcp Y (ferromagnetic in r²SCAN, unlike the real metal; the moments lower that metal by about 40 meV per Y atom), ferromagnetic bcc Fe and graphite.", "r²SCAN puts the magnetic metals Cr, Fe and Co too low in energy beside many of their compounds, so one that has been made can seem unstable, most of all where that element is among its competing phases. In our tests, the formation energies of CoSb, Co₂P, Zr₂Co, HfCo₂, FeGe, FeSi and Cr₃Si lay about 0.1 to 0.2 eV per atom above measured ones, but those of Pt's alloys with Cr or Fe (CrPt₃, FePt, FePt₃ and Fe₃Pt) lay about as far below."], "structure": {"cell": {"a": 3.434, "c": 9.51}, "sites": [["Y", "2a", 0, 0, 0], ["Fe", "4d", 0, 0.5, 0.25], ["C", "4e", 0, 0, 0.339]], "relaxed_in": "r²SCAN", "before_relaxation": {"source": "a calculated one from the Open Quantum Materials Database", "space_group": "I4/mmm", "cell": {"a": 3.451, "c": 9.537}, "sites": [["Y", "2a", 0, 0, 0], ["Fe", "4d", 0, 0.5, 0.25], ["C", "4e", 0, 0, 0.3405]]}}, "values": {"formation_energy_eV_per_atom": -0.07, "energy_above_hull_meV_per_atom": 178, "cohesive_energy_eV_per_atom": 5.81, "band_gap_eV": 0.0, "states_at_fermi_level_per_eV_per_atom": 0.45, "unenhanced_sommerfeld_coefficient_mJ_per_K2_per_mol_of_atoms": 1.06, "density_g_per_cm3": 6.65, "volume_Å3_per_atom": 11.21, "magnetic_order": "none", "dimensions_of_bonding": 3, "is_polar": false, "nearest_neighbours_Å": {"Fe–C": 1.91, "Y–C": 2.87}, "neighbours": {"Y": "8 C at 2.87 Å, 8 Fe at 2.93 Å and 4 Y at 3.43 Å [YC₈ cube; 2 more C at 3.22 Å]", "Fe": "4 C at 1.91 Å, 4 Fe at 2.43 Å and 4 Y at 2.93 Å [FeC₄ tetrahedron, angles 101 to 128°]", "C": "4 Fe at 1.91 Å and 4 Y at 2.87 Å"}, "lowest_mixture_of_other_formulas": [{"formula": "Y4C7", "space_group": "P2_1/c", "share_of_atoms": 0.55, "formation_energy_eV_per_atom": -0.451, "structure_is_from": "the Materials Project"}, {"formula": "Fe", "share_of_atoms": 0.4}, {"formula": "C", "share_of_atoms": 0.05}], "energy_above_that_mixture_meV_per_atom": 178}, "notes_on_the_results": {"notes": ["Through its 8 C, Y shares faces with 4 Y, edges with 4 Y and 8 Fe, and corners with 16 Fe. Through its 4 C, Fe shares edges with 4 Y and 4 Fe, and corners with 8 Y and 4 Fe (Fe–C–Fe 128°).", "Another structure of this formula, one from Alexandria in space group Fddd, lies 58 meV per atom below the crystal. That structure has a formation energy of −0.128 eV per atom and 11.0 Å³ per atom, and is listed with 10 atoms in its primitive cell. On its own mesh of k-points, that structure's gap is zero in r²SCAN.", "No lower state came from starting with parallel or opposed spins."]}, "run_times": {"relaxation_and_ground_state": ["The learned potential PET-OMat, first guess at the structure, which DFT may not use (5 atoms): 7 s on 4 vCPUs (AMD EPYC).", "r²SCAN single point, 16 runs: from 4 s (5 atoms, 576 k-points, light settings) to 39 s (10 atoms, 288 k-points, spin-polarised, light settings) on 4 vCPUs (Intel Xeon), summing to 4.1 min.", "r²SCAN single point, 3 runs (spin-polarised, light settings): from 7 s (10 atoms, 288 k-points) to 25 s (20 atoms, 144 k-points) on 16 vCPUs, summing to 41 s.", "r²SCAN relaxation (5 atoms, 800 k-points, 5 steps): 12 s on 4 vCPUs (Intel Xeon).", "r²SCAN relaxation, 2 runs (10 atoms, 288 k-points, spin-polarised, 8 steps): 8 to 30 s each on 16 vCPUs.", "r²SCAN single point with band energies (5 atoms, 800 k-points, bands at 348 k-points): 19 s on 4 vCPUs (Intel Xeon).", "Together these used 40 vCPU-minutes."]}}